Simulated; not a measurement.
{"formula": "C34H28N4", "space_group": "C2/m", "property": "band gap", "method": {"name": "HSE06, without phonons or spin–orbit coupling, but for the values that name the coupling", "program": "dft", "known_error": ""}, "notes": ["Coordinates of k are in the reciprocal axes of the conventional cell."], "values": {"band_gap_eV": 1.6, "gap_type": "direct", "valence_top_at": "zone-boundary point k = (1, 0, 0)", "conduction_bottom_at": "zone-boundary point k = (1, 0, 0)", "least_direct_gap_eV": 1.6, "band_gap_with_spin_orbit_eV": 1.6}, "structure": {"cell": {"a": 19.149, "b": 6.62, "c": 12.588, "beta": 127.31}, "sites": [["C", "4i", 0.0144, 0, 0.4031], ["C", "4i", 0.0708, 0, 0.6355], ["C", "4i", 0.0854, 0, 0.5383], ["C", "4i", 0.1245, 0, 0.2457], ["C", "4i", 0.1431, 0, 0.7736], ["C", "4i", 0.1679, 0, 0.1761], ["C", "4i", 0.1725, 0, 0.5781], ["C", "4i", 0.268, 0, 0.2763], ["C", "4i", 0.312, 0, 0.4141], ["C", "4i", 0.3177, 0, 0.2288], ["C", "4i", 0.4039, 0, 0.5048], ["C", "4i", 0.4094, 0, 0.315], ["C", "4i", 0.4497, 0, 0.6465], ["C", "4i", 0.4536, 0, 0.4553], ["C", "4i", 0.4609, 0, 0.2672], ["C", "8j", 0.138, 0.8105, 0.0879], ["H", "4i", 0.0254, 0, 0.3285], ["H", "4i", 0.0532, 0, 0.1699], ["H", "4i", 0.2759, 0, 0.4548], ["H", "4i", 0.2852, 0, 0.1222], ["H", "4i", 0.411, 0, 0.6833], ["H", "4i", 0.4266, 0, 0.16], ["H", "8j", 0.0664, 0.1895, 0.0141], ["H", "8j", 0.1426, 0.1343, 0.308], ["H", "8j", 0.1573, 0.3262, 0.1482], ["H", "8j", 0.1663, 0.1957, 0.0345], ["N", "4i", 0.2018, 0, 0.8858], ["N", "4i", 0.2435, 0, 0.6113]], "relaxed_in": "r²SCAN+rVV10", "starting_structure": "a measured one from the Crystallography Open Database"}, "ground_state": {"method": "r²SCAN+rVV10", "program": "dft", "energy_above_hull_meV_per_atom": 189, "band_gap_eV": 1.03, "magnetic_order": "none"}, "notes_on_the_results": {"notes": ["The valence bands are as high at the zone-boundary point k = (1, 0, −0.5), to within 0.01 eV.", "The conduction bands are as low at a point near k = (1, 0.2, 0), to within 0.01 eV.", "Spin–orbit coupling doesn't change the gap in r²SCAN on this structure, and so is taken not to change HSE06's.", "The remaining notes are on the crystal's structure and ground state.", "Its volume ends 6% smaller than in the measured structure from which it began. The calculation leaves out thermal and zero-point expansion."]}, "run_times": {"this_property": ["HSE06 single point with band energies (66 atoms, 30 k-points, bands at 5 k-points): 39 s on 32 vCPUs (AMD EPYC).", "r²SCAN single point, 2 runs (66 atoms): 10 s (24 k-points) and 11 s (72 k-points) on 16 vCPUs.", "r²SCAN single point with band energies, 2 runs (66 atoms, 24 k-points): 16 s (bands at 30 k-points) and 34 s (bands at 63 k-points) on 16 vCPUs (AMD EPYC).", "r²SCAN+SOC single point with band energies (66 atoms, 24 k-points, with a search for the band edges over many further k-points): 21 s on 16 vCPUs (AMD EPYC).", "Together these used 45 vCPU-minutes.", "Of these, the runs added for a study of the band edges with spin–orbit coupling (methods run: r²SCAN, r²SCAN+SOC) used 25 vCPU-minutes.", "A calculation may also rest on runs that weren't added for it."]}}